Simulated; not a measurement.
{"material": "rutile TiO₂ with 1 Al for Ti and 1 F for O in 8 formula units, in the lowest arrangement found, as a (110) film at −2% biaxial strain", "wanted": "its permittivity, soft modes and gap, as a capacitor's dielectric", "series": ["rutile TiO₂ with 1 Al for Ti in 8 formula units, made neutral, in the lowest arrangement found, as a (110) film at −2% biaxial strain: what makes it neutral changes", "rutile TiO₂ with 1 Al for Ti and 1 F for O in 8 formula units, in the lowest arrangement found, as a (hkl) film at −2% biaxial strain: the film's plane changes", "rutile TiO₂ with 1 Al for Ti and 1 F for O in 8 formula units, in the lowest arrangement found, as a (110) film under biaxial strain: the strain changes"], "method": "Plane-wave PAW DFT in VASP 6.6.1 (a patched build, r10), at 0 K and without spin, in a neutral periodic cell, Ti₇AlO₁₅F. It has a cutoff of 600 eV, mostly the GW potentials, a correction for Pulay stress, and 16 k-points, moved a quarter of a step off Γ. The learned potential PET-MAD relaxed all 5 distinct arrangements of the added and missing atoms, and the film keeps the stress-free cell's. It then searched for distortions from 33 shaken starts, and PBEsol relaxed its lowest 2 minima and went on from the lowest. The arrangements had two searches, of which the second and longer favoured symmetric ones, and replaced the first only if PBEsol put it 3 meV per formula unit lower. Each functional relaxed the atoms and the lattice itself, and went on downhill wherever a vibration at Γ was unstable, alone or with a strain, whose stiffness was taken from the learned potential. So only distortions with this cell's period were tried. The film is a bulk cell with no surfaces, which can stretch and shear out of its plane. Its strain is counted from the stress-free cell's lattice in the same functional, with the shear that its dopants' order gives it, and is positive in tension. Force constants are by central differences: along all 69 directions in PBEsol, and along the soft and polar ones (9 in r²SCAN+rVV10 and 12 in the LDA) in the others, with PBEsol's between the rest. Optical permittivities and Born charges are by perturbation theory, which VASP doesn't have for meta-GGAs. So each permittivity that is labelled r²SCAN+rVV10 has that functional's structure and forces, but PBEsol's optical part and Born charges on that structure. For fields of 1 MV/cm, the atoms are relaxed at fixed strain under the field's forces on their zero-field Born charges, with the symmetry that the field leaves. Gaps are on a finer mesh through Γ. A hybrid's is for the r²SCAN+rVV10 structure, as PBEsol's gap there plus the hybrid's change from it on a coarse mesh. The dielectric-dependent hybrid is PBE0 with its share of exact exchange set to 1 over PBEsol's mean optical permittivity there.", "definitions": "Permittivities are relative and at fixed strain, for one domain with classical ions at 0 K, and have no part from moving walls, hopping defects or carriers. a, b and c are the conventional axes of the ideal rutile structure, as this cell deforms them. Where it shears them, values along a, b and c are along the three perpendicular directions that lie nearest to them. A mean is a third of the trace. A numerical range is for every force constant being 0.1 eV/Å² stiffer or softer, and a permittivity is given as over a value where a direction that carries a dipole is too flat to resolve. The permittivity between two fields is the change in electric displacement over the change in field, each applied to the relaxed cell. An axis's soft mode is the lowest transverse vibration that gives at least a tenth of the ions' permittivity along it, or else the one that gives most. Where several give about a tenth, a slight change in the forces can change which that is. Even with no strain, a film's plane can split equal vibrations, and so their share. A negative frequency is an imaginary one. A polar distortion is one that allows a polarisation which the ions on their ideal sites wouldn't, and may be only a dopant's off-centring. Shifts are from the nearest ideal sites, less the anions' mean shift. Their polarisation has no part from the electrons, and includes that of the atoms that move around a dopant or vacancy, which isn't ferroelectricity. Space groups hold within 0.012 Å, and coordinations are Hoppe's effective ones. A cell's framework is the bonds of the cations on Ti's sites, up to 1.3 times each one's mean length. The cell counts as its phase while it keeps most of the ideal framework's bonds, gains few others, and keeps roughly its shape, so it may be tilted, distorted, or rebuilt around a dopant.", "known_errors": ["Against measurements, where the first method is judged by marks that were set beforehand. In these checks alone, a cell with any polar distortion counts as having a 1/ε of 0, since none of the measured crystals is ferroelectric.", "1/ε of rutile, anatase, SnO₂ and GeO₂ at room temperature, in r²SCAN+rVV10, PBEsol and the LDA: 7 values are off by a mean 27%, 31% and 21%, or with signs −23%, −31% and −19% (mark 20%). That misses.", "1/ε of rutile, titanates and BaZrO₃ under 50 K, in r²SCAN+rVV10, PBEsol and the LDA: 6 values are off by a mean 32%, 49% and 31%, or with signs −27%, −49% and −2.7% (mark 20%). That misses.", "1/ε between undoped oxides or their axes, in r²SCAN+rVV10, PBEsol and the LDA: 20 changes are off by 23%, 24% and 26% of their mean size (mark 50%); the sign is right in 20, 20 and 20 of 20 (mark 80%). That passes. Scored again afterwards, with each polar cell's own permittivity: 20 changes are off by 24%, 26% and 26% of their mean size; the sign is right in 20, 19 and 20 of 20.", "1/ε with doping or alloying, in rutile, perovskites and MgO, where Al in rutile has only a sign, in r²SCAN+rVV10, PBEsol and the LDA: 7 changes are off by 132%, 122% and 136% of their mean size (mark 50%); the sign is right in 8, 5 and 7 of 10 (mark 80%). That misses. Scored again afterwards, with each polar cell's own permittivity: 7 changes are off by 62%, 72% and 63% of their mean size; the sign is right in 8, 6 and 7 of 10.", "Anatase's soft mode under strain, with no measurement on strained rutile, in r²SCAN+rVV10, PBEsol and the LDA: 3 changes are off by 113%, 121% and 62% of their mean size (mark 50%); the sign is right in 3, 3 and 3 of 3 (mark 100%). That misses.", "SrTiO₃'s permittivity between ±1 MV/cm at room temperature, from a fit that is probably extrapolated, and which of two directions in rutile a field lowers more, in r²SCAN+rVV10, PBEsol and the LDA: 1 value is off by 39%, 54% and 17%, or with signs 39%, 54% and 17% (mark 30%); the sign is right in 1, 1 and 1 of 1 (mark 100%). That misses.", "Undoped oxides' soft modes at room temperature, in r²SCAN+rVV10, PBEsol and the LDA: 11 values are off by a mean 17%, 27% and 15%, or with signs −14%, −27% and −9% (mark 15%). That misses.", "Lattice constants from rutile to RuO₂, IrO₂ and SnO₂, in r²SCAN+rVV10, PBEsol and the LDA: 6 changes are off by 10%, 17% and 16% of their mean size (mark 20%); the sign is right in 6, 6 and 6 of 6 (mark 100%). That passes.", "Undoped oxides' lattice constants at room temperature, in r²SCAN+rVV10, PBEsol and the LDA: 12 values are off by a mean 0.2%, 0.3% and 1.2%, or with signs −0.2%, −0.3% and −1.2% (mark 0.5%). That passes.", "Undoped oxides' optical permittivity, which for the first method is PBEsol's on its structure, in r²SCAN+rVV10, PBEsol and the LDA: 7 values are off by a mean 15%, 16% and 15%, or with signs 15%, 16% and 15% (mark 10%). That misses.", "Undoped oxides' gaps, mostly optical ones, in HSE06, the dielectric-dependent hybrid, r²SCAN+rVV10, PBEsol and the LDA: 18 values are off by a mean 8%, 6%, 29%, 42% and 40%, or with signs −2.6%, 3.0%, −29%, −42% and −40% (mark 10%); 11 changes are off by 38%, 20%, 38%, 48% and 43% of their mean size (mark 50%); the sign is right in 10, 11, 10, 9 and 10 of 11 (mark 80%). That passes.", "Undoped rutile TiO₂ is much too soft here. Its permittivity in r²SCAN+rVV10 is about 270 along a and 440 along c, against a measured 90 and 167 at room temperature, and 115 and 251 at 4 K (Samara and Peercy). So it probably turns polar too readily with strain or dopants. In PBEsol even the stress-free crystal distorts, by its vibration at (½, ½, ¼), which the real one doesn't.", "A ferroelectric cell's permittivity is that of one frozen domain. So a dopant or strain that makes it more polar can lower it here, and yet raise it at room temperature, by bringing the Curie point nearer. No such permittivity has a check against measurements.", "A finer k-mesh moved a soft mode's force constant by up to 0.1 eV/Å² in rutile, anatase and SrTiO₃, which is about 3% of a permittivity of 100, and 30% of one of 1,000. Equivalent axes can differ by as much. Four cases were repeated whole on finer meshes, which moved their gaps by under 1%.", "In the first 63 repeats in Quantum ESPRESSO, with other potentials, PBEsol's 1/ε differed by a median 3%. Soft crystals differed more: KTaO₃'s permittivity was about 330 here and 2,500 there, and BaO's 109 and 75.", "A doped cell is one arrangement, and not an average over them. So the arrangement, and the cell's shape, can decide the sign of a change, and of a trend with the share.", "The learned potential slightly favours polar forms. Of the first 135 cells that were searched again from another seed, two ended lower, by 1 and 4 meV per formula unit. "], "doubts": ["Some of these results are doubtful; see the notes after them."], "static_permittivity_normal_to_the_film": {"r²SCAN+rVV10": 86.4, "PBEsol": 78.3, "LDA": 80.7}, "static_permittivity_along_a_b_c": {"r²SCAN+rVV10": [60.6, 60.6, 50.3], "PBEsol": [57.5, 57.5, 54.1], "LDA": [57.9, 57.9, 50.7]}, "mean_static_permittivity": {"r²SCAN+rVV10": 57.2, "PBEsol": 56.4, "LDA": 55.5}, "principal_static_permittivities": {"r²SCAN+rVV10": [34.8, 48.2, 88.4], "PBEsol": [36.7, 49.4, 83.0], "LDA": [35.2, 47.8, 83.6]}, "optical_permittivity_along_a_b_c": {"PBEsol on the r²SCAN+rVV10 structure": [6.14, 6.14, 7.15], "PBEsol": [6.06, 6.06, 7.09], "LDA": [6.23, 6.23, 7.22]}, "normal to the film": {"static_permittivity's_numerical_range": {"r²SCAN+rVV10": [80.7, 93.6], "PBEsol": [73.4, 84.6], "LDA": [76.6, 85.6]}, "permittivity_between_fields_of_±1_MV_per_cm": {"r²SCAN+rVV10": 86.6, "PBEsol": 93.9, "LDA": 84.4}, "polarisation_gained_in_each_field_uC_per_cm2": {"r²SCAN+rVV10": [9.1, 6.05], "PBEsol": [11.04, 5.42], "LDA": [8.85, 5.93]}, "energy_stored_in_each_field_J_per_cm3": {"r²SCAN+rVV10": [4.71, 2.82], "PBEsol": [6.25, 2.51], "LDA": [4.75, 2.78]}}, "soft_mode_along_a_b_c_per_cm": {"r²SCAN+rVV10": [70, 70, 174], "PBEsol": [69, 69, 171], "LDA": [76, 76, 288]}, "its_share_of_the_ions'_permittivity": {"r²SCAN+rVV10": [0.36, 0.36, 0.13], "PBEsol": [0.32, 0.32, 0.13], "LDA": [0.24, 0.24, 0.54]}, "the_cell's_lowest_and_highest_optical_vibration_per_cm": {"PBEsol": [69, 847]}, "gap_eV": {"r²SCAN+rVV10": 2.49, "PBEsol": 2.13, "LDA": 2.07, "HSE06": 3.71, "dielectric-dependent hybrid": 3.54}, "dielectric-dependent_hybrid's_share_of_exact_exchange": 0.154, "space_group": {"r²SCAN+rVV10": "Cm, whose arrangement is itself polar", "PBEsol": "Cm, whose arrangement is itself polar", "LDA": "Cm, whose arrangement is itself polar"}, "a_b_c_A": {"r²SCAN+rVV10": [4.556, 4.556, 2.884], "PBEsol": [4.571, 4.571, 2.876], "LDA": [4.521, 4.521, 2.856]}, "angles_deg": {"r²SCAN+rVV10": [89.9, 89.9, 87.3], "PBEsol": [89.9, 89.9, 87.1], "LDA": [89.9, 89.9, 87.4]}, "volume_per_formula_unit_A3": {"r²SCAN+rVV10": 29.9, "PBEsol": 30.01, "LDA": 29.16}, "mean_polar_shift_of_Ti_along_a_b_c_A": {"r²SCAN+rVV10": [-0.029, -0.029, -0.053], "PBEsol": [-0.037, -0.037, -0.057], "LDA": [-0.024, -0.024, -0.053]}, "polarisation_of_the_ions'_shifts_by_formal_charges_uC_per_cm2": {"r²SCAN+rVV10": 12.1, "PBEsol": 14.0, "LDA": 11.5}, "as_a_film": {"normal_along_a_b_c": [0.71, 0.71, 0.0], "mean_stress_in_the_plane_GPa": {"r²SCAN+rVV10": -12.5, "PBEsol": -11.6, "LDA": -12.8}, "energy_over_the_stress-free_cell_meV_per_formula_unit": {"r²SCAN+rVV10": 46.6, "PBEsol": 44.1, "LDA": 46.5}}, "what_explains_them_in_r²SCAN+rVV10": {"by_element": {"Al": {"mean_bond_A": 1.878, "shortest_bond_A": 1.867, "coordination": 6.0, "largest_shift_A": 0.01, "mean_PBEsol_born_charge_along_a_b_c_e": [3.56, 3.56, 3.79]}, "Ti": {"mean_bond_A": 1.915, "shortest_bond_A": 1.79, "coordination": 5.6, "largest_shift_A": 0.27, "mean_PBEsol_born_charge_along_a_b_c_e": [5.64, 5.64, 6.78]}, "O": {"largest_shift_A": 0.08, "mean_PBEsol_born_charge_along_a_b_c_e": [-2.77, -2.77, -3.3]}, "F": {"largest_shift_A": 0.08, "mean_PBEsol_born_charge_along_a_b_c_e": [-1.52, -1.52, -1.68]}}, "framework's_bonds": {"ideal": 48, "lost": 0, "new": 0}, "valence_edge": {"over_the_mean_potential_at_the_oxygen_cores_eV": 122.72, "elements'_shares": {"O": 0.96}}, "conduction_edge": {"over_the_mean_potential_at_the_oxygen_cores_eV": 125.21, "elements'_shares": {"Ti": 0.92, "O": 0.08}}}, "changes": {"from": "rutile TiO₂ with 1 Al for Ti and 1 F for O in 8 formula units, in the lowest arrangement found, as a (110) film at 0% biaxial strain", "1000 over the static permittivity normal to the film": {"r²SCAN+rVV10": -0.4, "PBEsol": 1.3, "LDA": 2.6, "methods_agree_on_the_sign": "too close to tell"}, "1000 over the mean static permittivity": {"r²SCAN+rVV10": 6.4, "PBEsol": 8.8, "LDA": 7.5, "methods_agree_on_the_sign": "yes"}, "the permittivity between fields of ±1 MV/cm normal to the film": {"r²SCAN+rVV10": -43.4, "PBEsol": -54.1, "LDA": -27.6, "methods_agree_on_the_sign": "yes"}, "the gap, in eV": {"r²SCAN+rVV10": 0.06, "PBEsol": 0.06, "LDA": 0.03, "HSE06": 0.06, "dielectric-dependent hybrid": 0.09, "methods_agree_on_the_sign": "yes"}}, "wholly_in_r²SCAN+rVV10": {"method": "The same structure and force constants, with r²SCAN+rVV10's own optical permittivity and Born charges, from finite fields on a k-mesh of their own. In tests in PBEsol, such meshes made the optical permittivity 2 to 3% too low.", "static_permittivity_along_a_b_c": [57.5, 57.5, 47.5], "optical_permittivity_along_a_b_c": [5.39, 5.39, 6.29]}, "r²SCAN+rVV10_structure": {"cell_A": [[4.663, 4.663, 0.006], [4.446, -4.446, 0.0], [-4.557, -0.111, -5.772]], "fractional_positions": {"Al": "0.3735 0.8725 0.7451", "Ti": "0.1097 0.6338 0.2676; 0.8892 0.3849 0.7699; 0.2382 0.2505 0.5010; 0.6255 0.1360 0.2719; 0.0412 0.9984 0.9967; 0.7235 0.7489 0.4978; 0.4903 0.4958 0.9916", "O": "0.3775 0.1717 0.7473; 0.3775 0.5755 0.7473; 0.0575 0.7540 0.5080; 0.4450 0.7519 0.5038; 0.1225 0.3171 0.2439; 0.1225 0.9267 0.2439; 0.1994 0.4998 0.9996; 0.8740 0.0708 0.7498; 0.8740 0.6789 0.7498; 0.5524 0.2488 0.4976; 0.9468 0.2497 0.4994; 0.6278 0.4255 0.2466; 0.3133 0.9956 0.9913; 0.6278 0.8210 0.2466; 0.8033 0.4998 0.9996", "F": "0.6874 0.9922 0.9844"}}, "notes_on_the_results": {"doubts": ["In PBEsol a field of 1 MV/cm polarises it over 50% more than its static permittivity would, so it's probably driven into or near another form, and may not come back.", "In r²SCAN+rVV10, PBEsol and the LDA the cell is polar, so its permittivity may be a frozen ferroelectric's, and far from that at room temperature."]}, "run_times": ["a search with the learned potential PET-MAD, 2 runs (24 atoms): 75 to 152 s each on 16 vCPUs (AMD EPYC).", "a search with the learned potential PET-MAD (24 atoms): 161 s on 32 vCPUs (AMD EPYC).", "PBEsol relaxation in VASP, 8 runs (24 atoms): 234 to 449 s each on 16 vCPUs (AMD EPYC).", "PBEsol forces on displaced atoms in VASP, 16 runs (24 atoms): 554 to 1,081 s each on 16 vCPUs (AMD EPYC, Intel Xeon).", "r²SCAN+rVV10 relaxation in VASP, 2 runs (24 atoms): 1,019 to 1,226 s each on 16 vCPUs (AMD EPYC, Intel Xeon).", "PBEsol permittivity and Born charges by perturbation theory in VASP, 3 runs (24 atoms): 864 to 1,065 s each on 16 vCPUs (AMD EPYC).", "r²SCAN+rVV10 forces on displaced atoms in VASP, 8 runs (24 atoms): 639 to 1,130 s each on 16 vCPUs (AMD EPYC, Intel Xeon).", "r²SCAN+rVV10 relaxation under constant forces in VASP, 4 runs (24 atoms): 539 to 1,646 s each on 16 vCPUs (AMD EPYC).", "r²SCAN+rVV10 levels on a fine mesh in VASP (24 atoms): 581 s on 16 vCPUs (AMD EPYC).", "PBEsol relaxation under constant forces in VASP, 2 runs (24 atoms): 321 to 362 s each on 16 vCPUs (AMD EPYC, Intel Xeon).", "PBEsol levels on a fine mesh in VASP, 3 runs (24 atoms): 232 to 286 s each on 16 vCPUs (AMD EPYC).", "LDA relaxation in VASP, 2 runs (24 atoms): 256 to 398 s each on 16 vCPUs (AMD EPYC, Intel Xeon).", "LDA forces on displaced atoms in VASP, 7 runs (24 atoms): 154 to 650 s each on 16 vCPUs (AMD EPYC, Intel Xeon).", "LDA permittivity and Born charges by perturbation theory in VASP (24 atoms): 704 s on 16 vCPUs (AMD EPYC).", "LDA relaxation under constant forces in VASP, 2 runs (24 atoms): 218 to 377 s each on 16 vCPUs (AMD EPYC).", "LDA levels on a fine mesh in VASP (24 atoms): 246 s on 16 vCPUs (AMD EPYC).", "HSE06 single point in VASP, 2 runs (24 atoms): 399 to 655 s each on 32 vCPUs (Intel Xeon).", "dielectric-dependent hybrid single point in VASP (24 atoms): 542 s on 32 vCPUs (Intel Xeon).", "r²SCAN+rVV10 permittivity and Born charges in finite fields in VASP (24 atoms): 1,409 s on 32 vCPUs (AMD EPYC)."]}